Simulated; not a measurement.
{"formula": "TiMn3Ir2Al2", "space_group": "P-4m2", "property": "magnetocrystalline anisotropy and orbital moments", "method": {"name": "r²SCAN with spin–orbit coupling, in the projected form, by second variation, summed by tetrahedra, without the spins' canting", "program": "dft", "known_error": "On 20 ferromagnetic metals in our tests, given their measured structures and orders, it had the measured easy direction for 16 and the anisotropy constant within a factor of two for 10, but another order can reverse its sign. r²SCAN has no unique form for spins that can tilt. On 60 random magnets with small cells, in the DFT code but with smearing, older PAW data and coarser k-meshes, the spin–orbit part in its multicollinear form, which we trust less, differed from the projected form's by a median of 21%, and had the other sign for 6."}, "notes": ["In the calculated order, spins are opposed in all of the Mn1–Mn2 pairs at 2.58 Å. An element's sites are numbered as they come in the structure. The real crystal's pattern can be another.", "With so heavy an element, second variation can be a third off a self-consistent result.", "The anisotropy is for 0 K, and includes the dipolar energy. We haven't tested the orbital moments against measurements.", "The remaining notes are on the crystal's structure and ground state.", "r²SCAN can give a metal moments that are too large, or that the real one lacks, and can choose the wrong order.", "r²SCAN's large moments on Mn made several metals' volumes over 5% too large in our tests."], "values": {"anisotropy_constant_MJ_per_m3": -6.22, "anisotropy_energy_meV_per_magnetic_atom": -1.5, "easy_plane_at_right_angles_to": "c", "direction_is_clear_of_the_k_point_error": true, "orbital_moments_μB": {"spins along c": {"Mn1": 0.035, "Mn2": 0.037, "Ir": 0.028, "Al2": -0.006}, "spins along a": {"Mn1": 0.041, "Mn2": 0.047, "Ir": 0.019, "Al2": 0.004}}}, "structure": {"cell": {"a": 4.398, "c": 5.841}, "sites": [["Ti", "1a", 0, 0, 0], ["Mn", "1c", 0.5, 0.5, 0.5], ["Mn", "2g", 0, 0.5, 0.27], ["Ir", "2g", 0, 0.5, 0.7592], ["Al", "1b", 0.5, 0.5, 0], ["Al", "1d", 0, 0, 0.5]], "relaxed_in": "r²SCAN", "starting_structure": "a calculated one from the Open Quantum Materials Database"}, "ground_state": {"method": "r²SCAN", "program": "dft", "energy_above_hull_meV_per_atom": 1, "magnetic_order": "antiferromagnetic"}, "notes_on_the_results": {"notes": ["Spin–orbit coupling is added to the collinear state by second variation. In r²SCAN the spin moments within atomic spheres are Mn1 ±3.65, Mn2 ±3.50, Ir ±0.05 μB.", "The spins lie in the plane at right angles to c. Along c they cost 1.46 meV per magnetic atom more, so K = −6.22 MJ/m³, to within about 0.22 from the k-points and how they are summed.", "In meV per magnetic atom, the energy along a less that along c is made of −1.37 from spin–orbit coupling in second variation with smearing, −0.10 from removing the smearing and +0.01 from the dipolar fields between the atoms (without a sample's shape). Half the change in each element's spin–orbit energy is Ti +0.02, Mn +0.09, Ir −1.41, Al +0.01. That splits what two elements cause together equally between them, and would add up to the first part if second order were exact.", "Orbital moments are means over a site's atoms, projected on orthogonalised (Löwdin) atomic orbitals, in second variation, and positive where parallel to the atom's spin.", "The dipolar part is summed over the spin density of the run without spin–orbit coupling. It leaves out each atom's field on itself, taking an atom to be all the points that lie nearest to it.", "In its projected form, r²SCAN sees the spin density only along the direction that is being tested, so a tilt of the spins away from that direction has no exchange field. Symmetry lets the spins cant when they lie along some of these directions. The projected form leaves out the energy of that canting, which can exceed the whole anisotropy, and reverse its sign.", "The finest k-mesh has 1,728 points. The directions' energies are summed on it by tetrahedra, which have no smearing but converge more slowly with the k-mesh. The density, the spin and orbital moments and the elements' shares have a Gaussian smearing of 0.1 eV. The PAW data and the cutoff, of 627 eV, are the defaults of the DFT code."]}, "run_times": {"this_property": ["r²SCAN single point (16 atoms, 216 k-points, spin-polarised): 1.8 min on 4 vCPUs (Intel Xeon).", "NumPy and SciPy, dipolar sum over the spin density: 21 s on 4 vCPUs (Intel Xeon).", "r²SCAN single point with force-theorem magnetic anisotropy, continued from the converged state (16 atoms, 216 k-points, 1,728-point k-mesh for the non-self-consistent bands, spin-polarised): 22 min on 4 vCPUs (Intel Xeon).", "Together these used 98 vCPU-minutes."]}}